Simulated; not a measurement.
{"formula": "Mg4MnSe5", "space_group": "Cm", "property": "magnetic ordering temperature, exchange couplings and magnons", "method": {"name": "r²SCAN linear response, with a classical Monte Carlo", "program": "The DFT code and UppASD 6.0.2", "known_error": "On insulators it came within a fifth of the measured ordering temperature for 10 of 16 in our first test, but within a quarter for only 3 of 11 in a second, where it gave 0.5 to 5 times the measured one."}, "notes": ["The spins are turned slightly, with all the electrons free to relax, and the energy is mapped on E = −Σ J e·e over pairs of unit vectors, so a positive J favours parallel spins.", "The response is on a k-mesh of 36 points, with 212 empty bands and a smearing of 0.05 eV.", "The Curie–Weiss temperature is much rougher than an ordering temperature, and can have the wrong sign where couplings compete.", "A coupling's neighbours are the number of such pairs that an atom of its first site has, on average.", "With the same couplings, quantum spins S would have mean-field and Curie–Weiss temperatures (S + 1)/S times as large as these classical ones.", "For Cr, Mn, Fe and Ni, r²SCAN's couplings are about 1.1 to 1.7 times too strong (judging by Alaei et al., arXiv:2504.15764). Classical spins order too low, which partly hides that in the temperature.", "The remaining notes are on the crystal's structure and ground state.", "Without a U, the gap in r²SCAN+rVV10 of a compound with moments on an open d shell can be several times too narrow.", "r²SCAN+rVV10 can choose the wrong magnetic order, or give one to a crystal that really has none."], "caution": "Some of these results are doubtful; see the notes after them.", "values": {"neel_temperature_K": null, "mean_field_temperature_K": 135, "curie_weiss_temperature_K": -136, "model_keeps_the_order": true, "magnon_bandwidth_meV": 14, "fastest_magnon_speed_km_per_s": 8.9, "mean_spins_with_what_they_induce_μB": {"Mn": 4.95}, "chief_couplings": [{"pair": "Mn–Mn", "distance_Å": 4.18, "neighbours": 2, "spins": "opposed", "J_meV": -17.5}, {"pair": "Mn–Mn", "distance_Å": 7.24, "neighbours": 4, "spins": "half opposed", "J_meV": -0.02}, {"pair": "Mn–Mn", "distance_Å": 8.35, "neighbours": 2, "spins": "parallel", "J_meV": -0.08}]}, "structure": {"cell": {"a": 13.866, "b": 4.176, "c": 10.239, "beta": 119.54}, "sites": [["Mg", "2a", 0, 0, 0], ["Mg", "2a", 0.2008, 0, 0.8012], ["Mg", "2a", 0.399, 0, 0.597], ["Mg", "2a", 0.598, 0, 0.3986], ["Mn", "2a", 0.7988, 0, 0.1988], ["Se", "2a", 0.2016, 0, 0.0529], ["Se", "2a", 0.4003, 0, 0.8486], ["Se", "2a", 0.6, 0, 0.6503], ["Se", "2a", 0.798, 0, 0.446], ["Se", "2a", 0.9969, 0, 0.2483]], "relaxed_in": "r²SCAN+rVV10", "starting_structure": "a guess, made by putting other elements into another crystal's structure, and relaxing or resizing it with learned potentials"}, "ground_state": {"method": "r²SCAN+rVV10", "program": "dft", "energy_above_hull_meV_per_atom": 29, "magnetic_order": "antiferromagnetic"}, "notes_on_the_results": {"notes": ["In this calculation it is an insulator.", "All of one atom's couplings add up to: Mn +34.8 meV. In such a sum each counts as positive where it favours this order. The model fades them out between 7 and 14 Å, and each sum is of the faded ones, though the chief couplings are given whole. In the model, parallel spins lie 35 meV per spin above this order, with the structure held.", "This order isn't quite stable in the model, but cooling it in UppASD finds nothing that is lower by a thousandth of its energy.", "In a classical Monte Carlo (UppASD) it orders at 3.3 K, against 135 K in mean field. Its couplings of over a twentieth of the strongest join the spins only into chains. The Monte Carlo's figure then rests on what little holds the order together, and on the shape of the sample that was simulated, so it isn't given as a value. Whether and where the real crystal orders would also depend on quantum fluctuations and on the anisotropy, which is left out.", "The magnons are from linear spin-wave theory without anisotropy. The long waves' speed in the slowest direction couldn't be settled."]}, "run_times": {"this_property": ["r²SCAN single point (20 atoms, 36 k-points, spin-polarised, light settings): 15 s on 16 vCPUs (AMD EPYC).", "r²SCAN single point with exchange couplings (20 atoms, 36 k-points, spin-polarised): 3.2 min on 32 vCPUs (AMD EPYC).", "UppASD, classical Heisenberg Monte Carlo temperature scan with the model's ground state and spin waves (2 spins and 48 couplings per cell, supercells of some thousands of spins): 41 s on 16 vCPUs (AMD EPYC).", "Together these used 2.0 vCPU-hours."]}}